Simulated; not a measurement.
{"formula": "Li2TiF6", "space_group": "P4_2/mnm", "property": "effective masses", "method": {"name": "r²SCAN without spin–orbit coupling or phonons, as the bare bands' conductivity masses, averaged over each edge's carriers at 300 K", "program": "The DFT code and BoltzTraP2 26.3.1"}, "notes": ["A carrier's mass is the harmonic mean over directions.", "The distance to the next band is the least at one k-point, among the states within 0.1 eV of the edge.", "A density-of-states mass gives the effective density of states at 300 K, and can lie under the conductivity mass where a band isn't parabolic.", "Values are capped at 50 mₑ. A heavier mass is only rough, and the interpolation's noise can make it far too light.", "The remaining notes are on the crystal's structure and ground state.", "The gap of a halide in r²SCAN is typically 25 to 35% too narrow, by our tests."], "caution": "Some of these results are doubtful; see the notes after them.", "structure": {"cell": {"a": 4.623, "c": 8.876}, "sites": [["Li", "4e", 0, 0, 0.3384], ["Ti", "2a", 0, 0, 0], ["F", "4f", 0.2874, 0.2874, 0], ["F", "8j", 0.3056, 0.3056, 0.3452]], "relaxed_in": "r²SCAN", "starting_structure": "a measured one from the Crystallography Open Database"}, "values": {"electron_mass_mₑ": 45, "electron_masses_by_direction_mₑ": {"in the ab plane": "over 50", "along c": 33}, "electron_density_of_states_mass_mₑ": 33, "effective_density_of_conduction_states_at_300_K_per_cm3": 4.8e+21, "conduction_bottom_at": "Γ", "distance_to_the_next_conduction_band_eV": 0.0, "hole_mass_mₑ": 4.2, "hole_masses_by_direction_mₑ": {"in the ab plane": 3.8, "along c": 5.1}, "hole_density_of_states_mass_mₑ": 3.9, "effective_density_of_valence_states_at_300_K_per_cm3": 1.9e+20, "valence_top_at": "Γ", "distance_to_the_next_valence_band_eV": 0.04}, "ground_state": {"method": "r²SCAN", "program": "dft", "energy_above_hull_meV_per_atom": 0, "magnetic_order": "none"}, "notes_on_the_results": {"notes": ["Electrons, whose edge lies at Γ: 55 mₑ in the ab plane and 33.1 along c, with a harmonic mean of 45.2. Their density-of-states mass, with all bands and valleys, is 33.1 mₑ. At the edge's own wavevector, the next band lies 0.06 eV higher. Among the states within 0.1 eV of the edge, that vertical distance falls to zero."], "on_the_method": {"known_error": "We have no test on bands as narrow as its electrons' and holes', whose masses depend strongly on the functional, and whose real carriers often hop as small polarons."}}, "run_times": {"this_property": ["r²SCAN single point with band energies, 2 runs (18 atoms, 75 k-points): 6 s (bands at 18 k-points) and 10 s (bands at 40 k-points) on 4 vCPUs (AMD EPYC).", "r²SCAN single point with band energies, 3 runs (18 atoms, 75 k-points): from 8 s (bands at 102 k-points) to 12 s (bands at 320 k-points) on 16 vCPUs (AMD EPYC), summing to 28 s.", "BoltzTraP2, band interpolation and Boltzmann transport (18 atoms, 12 bands, 136 irreducible k-points): 7 s on 4 vCPUs (Intel Xeon).", "Together these used 9.0 vCPU-minutes."]}}